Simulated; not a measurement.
{"formula": "Ba2P2S6", "space_group": "P2_1/c", "property": "point defect", "of": {"defect": "Br on S's site", "site": ["S", "4e", 0.3136, 0.5265, 0.2508]}, "method": {"name": "DD-RSH-CAM supercell at one k-point, with the atoms held where r²SCAN+rVV10 left them after a search in PBEsol, and corrected for its size", "program": "VASP 6.6.1, with our DFT code for the band gap and the permittivities, and pydefect 0.10.1 for the correction", "known_error": "Seventeen donors' levels were 0.19 eV from measured ones on average, but the six deeper than 0.1 eV were 0.4 off and the worst 1.7."}, "notes": ["Charges from +1 to −1 were calculated, in a supercell of 60 atoms whose images lie 10.1 Å apart. There, at one mean-value k-point, away from Γ, VASP relaxed 13 defect structures with PBEsol, and then, with r²SCAN+rVV10, the best at each charge that the defect held. A relaxation stops, often at its first step in the second functional, once it is predicted to gain under 4 meV more in the first or 8 meV in the second, and that gain is counted. One that runs out of steps may have up to 50 meV left. The size correction (after Kumagai and Oba) uses a static permittivity of 8.2 to 9.1 by axis. Of three sites it is on the one that is lowest at a charge of +1, by 0.01 and 0.02 eV in PBEsol. Its other charges were started only there, and on another site its levels may differ.", "Only the nearest neighbours are listed, so longer bonds may be left out.", "The remaining notes are on the crystal's structure and ground state.", "The gap in r²SCAN+rVV10 is typically 20 to 30% too narrow, by our tests."], "structure": {"cell": {"a": 6.738, "b": 7.568, "c": 11.951, "beta": 123.17}, "sites": [["Ba", "4e", 0.2103, 0.0932, 0.2497], ["P", "4e", 0.1067, 0.6154, 0.061], ["S", "4e", 0.1369, 0.2054, 0.9622], ["S", "4e", 0.283, 0.7023, 0.9784], ["S", "4e", 0.3136, 0.5265, 0.2508]], "relaxed_in": "r²SCAN+rVV10", "starting_structure": "a measured one from the Crystallography Open Database"}, "values": {"host_band_gap_eV": 5.08, "stable_charges": [1, -1], "further_charges_may_be_stable": true, "transition_levels": [{"charges": "+1/-1", "above_valence_band_eV": 2.62, "below_conduction_band_eV": 2.46}]}, "ground_state": {"method": "r²SCAN+rVV10", "program": "our DFT code", "energy_above_hull_meV_per_atom": 0, "magnetic_order": "none"}, "notes_on_the_results": {"notes": ["VASP then ran DD-RSH-CAM on three of the defect's structures and on the perfect cell, with the atoms held. Those are the states that were stable in r²SCAN or might become so, and the hybrid hasn't tested any other charge. The valence-band top is the perfect cell's highest level, moved by r²SCAN's step from its k-point to the true top, and the gap of 5.1 eV is DD-RSH-CAM's by our DFT code. DD-RSH-CAM's share of exact exchange falls from 100% at short range to 22% at long range, which is the inverse of the crystal's electronic permittivity, and is half way between at 0.4 Å.", "As the Fermi level rises through the gap, the defect's charge goes from +1 to −1. (+1/−1) lies 2.62 eV above the valence-band top and 2.46 eV below the conduction-band bottom. It takes more than one electron at once, but there the charge 0 lies 0.04 eV higher, so near that a negative U isn't shown.", "Counting from the valence-band top, the study from r²SCAN+rVV10's energies, in HSE06's gap of 4.3 eV, has (+1/0) at 2.13 eV; (0/−1) at 2.22 eV. That puts (+1/0) 2.17 eV and (0/−1) 2.08 eV below HSE06's conduction-band bottom.", "At a charge of +1, it has 1 P at 2.32 Å, where S had 1 P at 2.02 Å. At a charge of −1, it has 1 P at 3.10 Å, 3 Ba at 3.14 to 3.38 Å and 4 S at 3.16 to 3.32 Å, where S had 1 P at 2.02 Å and 2 Ba at 3.25 to 3.56 Å, and lies 0.9 Å off the site."]}, "run_times": {"this_property": ["Our DFT code, r²SCAN DFPT permittivity and Born charges with their ground state (20 atoms, 24 k-points, further k-points of its own for the field's response): 24 s on 16 vCPUs (AMD EPYC).", "Our DFT code, RPA@r²SCAN dielectric matrix at one q-point with its ground state (20 atoms, 2 k-points, 2,128 empty bands, 100 eV screening cutoff): 2.5 min on 16 vCPUs (AMD EPYC).", "Our DFT code, DD-RSH-CAM single point (20 atoms, 12 k-points): 85 s on 16 vCPUs (AMD EPYC).", "Our DFT code, DD-RSH-CAM's screened stand-in single point with band energies (20 atoms, 12 k-points, bands at 5 k-points): 3.2 min on 16 vCPUs (AMD EPYC).", "Our DFT code, r²SCAN single point (20 atoms, 24 k-points): 14 s on 4 vCPUs (AMD EPYC).", "Our DFT code, r²SCAN single point (20 atoms, 72 k-points): 11 s on 16 vCPUs (AMD EPYC).", "Our DFT code, r²SCAN single point with band energies, 2 runs (20 atoms, 24 k-points): 9 s (bands at 31 k-points) and 14 s (bands at 52 k-points) on 16 vCPUs (AMD EPYC).", "Our DFT code, r²SCAN single point with band energies (20 atoms, 36 k-points, bands at 4 k-points): 16 s on 4 vCPUs (AMD EPYC).", "Our DFT code, HSE06 single point with band energies (20 atoms, 12 k-points, bands at 5 k-points): 3.0 min on 16 vCPUs (AMD EPYC).", "Our DFT code, r²SCAN DFPT Γ-point phonons, permittivity and Born charges with their ground state (20 atoms, 24 k-points, further k-points of its own for the field's response): 62 s on 16 vCPUs (AMD EPYC).", "pydefect, finite-size charge corrections, 14 runs: 2 to 3 s each on 4 vCPUs, summing to 29 s.", "Its runs, timed or not, include those on the perfect crystal, and the semilocal search for the defect's structures."]}}